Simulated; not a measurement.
{"material": "amorphous SiO₂/largely crystalline HfO₂ with an oxide layer of 50% Al and 50% Mg, at 3.6×10¹⁴ cations/cm²", "family": "thinner and thicker dipole layers between amorphous silica and largely crystalline hafnia", "design": {"dopant": "Mg", "codopant": "Al", "share": 50, "cations": 4}, "added_cations_1e14_per_cm2": {"Al": 1.81, "Mg": 1.81}, "method": "Learned potentials made this structure. NEP89 quenched the two films, and PET-MAD relaxed them, and then, with every mass set to 25 u, melted the middle of the stack at 5000 K, held it at 3200 K for 4.5 ps, cooled it to 1400 K in 9 ps and then to 100 K, and relaxed it. r²SCAN at 500 eV (PAW, Γ point, dipole correction) then relaxed it for up to 12 steps, towards 0.12 eV/Å. Atoms tagged 0 stayed where the potentials put them, and those tagged 2 moved as one body. The undoped stacks' and crystalline oxides' values were calculated beforehand in the DFT code, with the same PAW files. A threshold shift is the vacuum step of a blank, which is the same stack with a layer of HfO₂, less this stack's. The blank's layer has as many cations as this one. What HSE06 adds to the blank is taken from a blank with eight. No cell was tested for whether bonds still join the silica to the hafnia.", "check_against_measurements": "At this dose the method failed its check. With La, Al and Y, mean shifts from the blank were 0.165 V off, where predicting no shift gives 0.166, though the three came out in the measured order. From the stack with no layer, which wasn't the check's zero, they were 0.05 V off. The measured values were interpolated or scaled from other doses, and the other elements and quantities are unchecked at this one. Measured with Al alone, in other stacks: +40 mV for each 10¹⁴/cm² (Suarez-Segovia et al., IEEE Electron Device Letters), and +0.12 V for 0.56 nm of its oxide (Zheng et al., IEEE Transactions on Electron Devices, 2022). Measured with Mg alone, in other stacks: −0.2 V (Ritzenthaler et al., ICICDT 2015) and −0.5 V (Sato et al., VLSI Symposium 2008), both at unknown doses.", "limits": "There is no silicon channel, gate metal or fixed charge, and the layer was put at the interface by hand. The potentials have no explicit long-range electrostatics. PET-MAD's energies favour large dipoles more than r²SCAN's do, so it probably exaggerates differences between layers. The slab's free faces can set its gap. The melt's height is fixed by an assumed volume for each oxide, which the added thickness mostly repeats.", "note": "This is one small glass. Its step scatters from glass to glass by 0.6 to 1.2 V, depending on the layer, so only the mean of many is a prediction. A state's shares are as the DFT code divides it among the atoms, and another division would give other shares.", "zero_of_the_shifts": "The blank only adds HfO₂ to HfO₂, which should shift nothing, yet its vacuum step lies 0.21 ± 0.05 V from that of the stack with no layer, for an unknown cause. So the zero of these shifts is unsure by about that much, and those from the blank were mostly more negative than the measured ones. This layer's mean shift is negative from the blank and positive from the stack with no layer, so the calculation doesn't show which way it moves a threshold.", "threshold_shift_of_all_cells_V": {"mean": -0.054, "standard_error": 0.075, "cells": 126, "mean_from_the_stack_with_no_layer": 0.156}, "r2SCAN": {"vacuum_step_hafnia_less_silica_eV": -1.68, "slab_gap_eV": 3.761, "highest_filled_state_shares": {"Si": 0.01, "O": 0.94, "Hf": 0.01, "Mg": 0.02, "Al": 0.02}, "lowest_empty_state_shares": {"Si": 0.0, "O": 0.39, "Hf": 0.61, "Mg": 0.0, "Al": 0.0}, "threshold_shift_V": -0.183, "largest_force_left_eV_per_angstrom": 0.114, "dopants": {"Al": {"effective_coordination_number": 3.87, "oxygen_bond_angstrom": 1.76, "share_of_its_oxygens_on_Si": 0.43, "share_of_its_oxygens_on_Hf": 0.43}, "Mg": {"effective_coordination_number": 4.3, "oxygen_bond_angstrom": 2.069, "share_of_its_oxygens_on_Si": 0.38, "share_of_its_oxygens_on_Hf": 0.62}}, "Si_O_Si_bridges": 44, "oxygens_on_one_Si": 8, "O_O_bonds": 0}, "structure_from_the_learned_potentials": {"cell_angstrom": [10.5, 10.5, 27.0], "elements": "Si O Si O O O O O O Si O O O O Si Si O Si O Si O O O O Si O Si Si O O Si O O Si Si Si O O O Si O Si O O O Si Si Si Si O O O O O O O O O O O Si Si O O Si O O Si O O O O Hf O O O O O O O O O O O Hf Hf Hf O Hf O O O O O Hf Hf O O Hf O Hf O O O Hf O O O O Hf Hf O O Hf O O O O Hf Hf O O Hf Hf O O Hf O O Hf O O O Hf Hf O O O Hf O Hf O Hf O O O Mg O Mg O Al Al O", "tags": "111010101100101011100001100001100000100110101101111001101110001000011100111121222112111212221112212122221211222122212111211211122111122112212222111111111", "positions_angstrom": [[4.568, 10.168, 12.599], [10.439, 1.116, 10.179], [2.023, 8.802, 12.492], [9.895, 1.526, 5.978], [4.16, 3.286, 12.304], [2.95, 8.216, 5.256], [9.322, 3.973, 17.306], [3.954, 6.67, 8.681], [7.217, 5.166, 12.088], [8.818, 10.309, 13.343], [7.539, 0.433, 5.209], [5.524, 9.154, 5.181], [1.428, 7.535, 11.663], [8.316, 4.594, 7.622], [6.511, 9.125, 10.699], [4.426, 3.384, 8.504], [9.657, 4.036, 12.222], [7.213, 4.599, 8.819], [2.185, 2.366, 10.329], [0.412, 2.685, 6.521], [1.203, 8.597, 7.167], [1.874, 0.763, 8.145], [1.94, 2.366, 6.105], [6.823, 5.954, 9.626], [6.333, 6.236, 11.175], [10.326, 4.081, 5.956], [7.068, 9.426, 5.651], [8.041, 10.284, 8.251], [0.317, 2.795, 8.15], [5.216, 8.766, 9.821], [10.426, 0.287, 11.557], [9.375, 7.399, 7.201], [2.1, 6.208, 6.75], [9.219, 7.242, 5.584], [4.06, 9.236, 5.91], [2.875, 1.327, 6.955], [9.126, 9.778, 11.824], [3.12, 4.274, 8.175], [8.546, 5.795, 5.259], [8.158, 3.906, 11.586], [6.966, 7.729, 11.386], [1.636, 7.568, 5.977], [7.545, 9.962, 9.748], [5.764, 4.244, 8.15], [7.937, 3.686, 9.994], [3.664, 2.317, 11.127], [8.265, 1.59, 6.086], [4.032, 8.262, 8.898], [1.422, 7.558, 10.063], [4.694, 2.766, 9.954], [6.059, 10.044, 11.949], [0.289, 7.352, 5.051], [3.415, 0.221, 5.912], [2.068, 4.959, 12.623], [2.598, 8.586, 9.581], [9.588, 9.929, 7.915], [7.567, 2.704, 12.503], [3.85, 0.841, 11.74], [7.731, 0.688, 14.127], [7.849, 1.303, 7.665], [10.303, 8.498, 7.965], [2.657, 5.803, 8.225], [1.556, 6.09, 9.379], [7.112, 9.356, 7.283], [8.732, 4.411, 6.078], [4.313, 8.902, 7.462], [8.168, 8.371, 5.05], [1.111, 1.791, 9.216], [1.346, 10.107, 11.761], [0.01, 8.147, 9.524], [4.19, 2.051, 7.601], [7.878, 3.098, 5.585], [4.469, 10.109, 16.15], [0.923, 8.03, 16.852], [0.685, 5.956, 18.319], [9.253, 1.503, 15.925], [0.738, 4.327, 21.949], [4.243, 6.026, 18.306], [4.24, 4.327, 21.95], [0.74, 9.576, 21.95], [9.492, 1.918, 19.94], [7.743, 6.462, 18.214], [0.094, 3.806, 14.618], [7.74, 9.575, 21.949], [7.692, 5.027, 16.51], [0.08, 7.937, 14.985], [5.782, 2.143, 17.845], [4.241, 9.575, 21.95], [2.488, 7.01, 17.732], [5.991, 9.893, 20.13], [5.988, 1.92, 19.94], [9.491, 9.892, 20.129], [6.751, 3.782, 17.64], [1.552, 8.793, 14.022], [0.536, 4.737, 16.391], [2.489, 8.425, 21.52], [4.237, 7.135, 21.887], [9.464, 6.303, 16.208], [9.491, 3.176, 21.522], [5.978, 6.09, 16.274], [4.24, 5.76, 20.419], [7.742, 4.326, 21.95], [7.742, 7.134, 21.89], [4.242, 1.886, 21.897], [9.605, 7.426, 17.894], [2.49, 4.644, 20.131], [4.623, 4.787, 14.279], [3.92, 8.327, 17.127], [9.491, 4.64, 20.127], [5.99, 3.175, 21.523], [9.491, 8.424, 21.521], [4.06, 3.07, 17.269], [0.74, 7.134, 21.894], [4.242, 0.513, 20.424], [2.484, 7.171, 19.936], [4.307, 0.618, 18.309], [0.741, 1.885, 21.896], [9.057, 9.171, 14.46], [8.947, 2.617, 14.136], [7.805, 10.424, 16.238], [2.492, 1.923, 19.942], [2.386, 5.598, 16.307], [9.723, 2.049, 17.806], [2.49, 3.177, 21.524], [7.595, 3.89, 14.839], [0.721, 0.776, 18.341], [2.548, 1.7, 17.71], [5.992, 4.643, 20.132], [5.991, 7.168, 19.938], [5.78, 7.356, 17.733], [2.739, 0.529, 16.192], [1.109, 3.048, 17.244], [6.0, 1.034, 16.209], [7.742, 0.51, 20.422], [0.74, 5.762, 20.42], [4.668, 10.252, 14.195], [3.619, 8.865, 12.331], [7.74, 1.884, 21.892], [0.742, 0.513, 20.423], [6.335, 9.035, 16.708], [7.742, 5.76, 20.42], [9.494, 7.168, 19.938], [5.99, 8.425, 21.52], [2.491, 9.896, 20.133], [0.056, 6.386, 13.907], [9.002, 9.091, 17.143], [4.275, 4.815, 16.181], [4.819, 5.975, 11.632], [6.041, 3.74, 13.459], [7.839, 0.966, 18.132], [3.766, 4.97, 12.754], [0.471, 4.883, 13.141], [10.018, 1.049, 13.024]]}, "structure_after_r2SCAN": {"cell_angstrom": [10.5, 10.5, 27.0], "elements": "Si O Si O O O O O O Si O O O O Si Si O Si O Si O O O O Si O Si Si O O Si O O Si Si Si O O O Si O Si O O O Si Si Si Si O O O O O O O O O O O Si Si O O Si O O Si O O O O Hf O O O O O O O O O O O Hf Hf Hf O Hf O O O O O Hf Hf O O Hf O Hf O O O Hf O O O O Hf Hf O O Hf O O O O Hf Hf O O Hf Hf O O Hf O O Hf O O O Hf Hf O O O Hf O Hf O Hf O O O Mg O Mg O Al Al O", "tags": "111010101100101011100001100001100000100110101101111001101110001000011100111121222112111212221112212122221211222122212111211211122111122112212222111111111", "positions_angstrom": [[4.567, 10.304, 12.581], [10.439, 1.204, 10.176], [2.062, 8.933, 12.441], [9.895, 1.526, 5.978], [4.114, 3.424, 12.292], [2.95, 8.216, 5.256], [9.133, 4.564, 17.174], [3.954, 6.67, 8.681], [7.072, 5.25, 12.045], [8.819, 10.505, 13.377], [7.539, 0.433, 5.209], [5.524, 9.154, 5.181], [1.429, 7.639, 11.676], [8.316, 4.594, 7.622], [6.486, 9.195, 10.701], [4.426, 3.384, 8.504], [9.543, 4.246, 12.246], [7.2, 4.642, 8.8], [2.19, 2.437, 10.298], [0.412, 2.685, 6.521], [1.203, 8.597, 7.167], [1.874, 0.763, 8.145], [1.94, 2.366, 6.105], [6.81, 6.028, 9.565], [6.254, 6.326, 11.088], [10.326, 4.081, 5.956], [7.068, 9.426, 5.651], [8.041, 10.284, 8.251], [0.317, 2.795, 8.15], [5.193, 8.824, 9.82], [10.392, 0.447, 11.587], [9.375, 7.399, 7.201], [2.1, 6.208, 6.75], [9.219, 7.242, 5.584], [4.06, 9.236, 5.91], [2.875, 1.327, 6.955], [9.054, 10.003, 11.83], [3.12, 4.274, 8.175], [8.546, 5.795, 5.259], [8.064, 4.018, 11.59], [6.925, 7.788, 11.373], [1.636, 7.568, 5.977], [7.534, 9.992, 9.745], [5.764, 4.244, 8.15], [7.891, 3.752, 10.009], [3.647, 2.427, 11.123], [8.265, 1.59, 6.086], [4.029, 8.267, 8.896], [1.42, 7.577, 10.066], [4.707, 2.817, 9.967], [6.059, 10.134, 11.952], [0.289, 7.352, 5.051], [3.415, 0.221, 5.912], [1.98, 5.032, 12.455], [2.591, 8.598, 9.574], [9.588, 9.929, 7.915], [7.483, 2.84, 12.545], [3.843, 0.96, 11.724], [7.726, 0.824, 14.214], [7.849, 1.303, 7.665], [10.303, 8.498, 7.965], [2.657, 5.803, 8.225], [1.567, 6.104, 9.394], [7.112, 9.356, 7.283], [8.732, 4.411, 6.078], [4.313, 8.902, 7.462], [8.168, 8.371, 5.05], [1.124, 1.818, 9.205], [1.295, 10.222, 11.793], [0.001, 8.139, 9.524], [4.19, 2.051, 7.601], [7.878, 3.098, 5.585], [4.25, 10.639, 16.106], [0.699, 8.612, 16.804], [0.468, 6.564, 18.279], [9.054, 1.965, 15.992], [0.52, 4.982, 21.905], [4.026, 6.615, 18.273], [4.022, 4.982, 21.906], [0.521, 10.231, 21.906], [9.273, 2.572, 19.896], [7.516, 6.988, 18.141], [0.059, 3.914, 14.593], [7.522, 10.23, 21.905], [7.479, 5.557, 16.37], [0.185, 8.165, 14.926], [5.55, 2.737, 17.794], [4.023, 10.23, 21.906], [2.266, 7.56, 17.705], [5.772, 10.548, 20.086], [5.77, 2.574, 19.896], [9.273, 10.547, 20.085], [6.552, 4.352, 17.536], [1.717, 8.903, 14.0], [0.323, 5.254, 16.178], [2.271, 9.08, 21.476], [4.019, 7.79, 21.843], [9.246, 6.862, 16.108], [9.273, 3.831, 21.478], [5.758, 6.637, 16.175], [4.022, 6.415, 20.376], [7.524, 4.981, 21.906], [7.524, 7.789, 21.846], [4.023, 2.54, 21.853], [9.371, 7.963, 17.823], [2.272, 5.299, 20.087], [4.495, 5.078, 14.19], [3.682, 8.884, 17.075], [9.273, 5.295, 20.083], [5.772, 3.83, 21.479], [9.273, 9.079, 21.477], [3.844, 3.669, 17.225], [0.522, 7.789, 21.85], [4.024, 1.168, 20.38], [2.266, 7.826, 19.892], [4.081, 1.221, 18.267], [0.523, 2.54, 21.852], [9.214, 9.294, 14.328], [8.855, 2.878, 14.158], [7.557, 10.977, 16.369], [2.274, 2.578, 19.898], [2.173, 6.172, 16.26], [9.543, 2.686, 17.794], [2.272, 3.832, 21.48], [7.529, 4.26, 14.789], [0.522, 1.388, 18.3], [2.336, 2.291, 17.636], [5.773, 5.298, 20.088], [5.773, 7.823, 19.894], [5.565, 7.88, 17.671], [2.577, 1.155, 16.085], [0.904, 3.654, 17.227], [5.768, 1.61, 16.152], [7.523, 1.165, 20.378], [0.522, 6.417, 20.376], [4.588, 10.49, 14.17], [3.654, 8.992, 12.259], [7.522, 2.539, 21.848], [0.524, 1.168, 20.379], [6.085, 9.599, 16.743], [7.524, 6.414, 20.376], [9.275, 7.823, 19.894], [5.772, 9.08, 21.476], [2.273, 10.551, 20.089], [0.248, 6.351, 14.187], [8.719, 9.676, 17.269], [4.057, 5.351, 16.054], [4.72, 6.085, 11.484], [5.938, 3.97, 13.459], [7.586, 1.604, 18.148], [3.674, 5.124, 12.634], [0.451, 4.955, 13.128], [9.988, 1.259, 13.04]]}, "run_times": ["melt and quench of 2 cells with the learned potential PET-MAD, 64 runs (153 atoms): 1,910 to 5,342 s each on 4 vCPUs (AMD EPYC, Intel Xeon).", "r²SCAN relaxation, 128 runs (153 atoms): 105 to 599 s each on 16 vCPUs (AMD EPYC, Intel Xeon).", "HSE06 single point, 3 runs (153 atoms): 315 to 392 s each on 16 vCPUs (AMD EPYC)."]}